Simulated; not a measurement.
{"step": "Al(CH3)2ClF* → Al(CH3)ClF* + CH3*", "face": "Al₃Ti(110)", "about": "Part of a network of reactions for the thermal atomic layer deposition of Al3Ti on itself. The slab was cut from the crystal at rev-vdW-DF2's lattice (a = 3.833, c = 8.610 Å), and is 8.1 Å thick, with its lowest 57% of atoms held and Al outermost. In rev-vdW-DF2 it had the lowest surface energy of 23 endings of 9 low-index faces that aren't polar, each in its smallest cell, at chemical potentials midway between those of the film's equilibria with its two neighbouring solids. In rev-vdW-DF2's tests of this slab with Cl, CO and an adatom, a finer k-mesh than the energies' moved an energy of adsorption by up to 0.03 eV (1.9%), a wider cell (where the site was the same) by 0.007 eV (0.5%), and more held layers by 0.07 eV (4.5%), where the percentages are of those energies' mean size.", "method": "Plane-wave PAW DFT in our DFT code. rev-vdW-DF2 made the structures and vibrations, from starts that learned potentials proposed, and r²SCAN+rVV10, optB88-vdW and RPBE are single points on those structures. optB88-vdW is close kin to rev-vdW-DF2, so their agreement shows little, and RPBE has no dispersion, so it binds large fragments too weakly. A star marks what is adsorbed. Each fragment is alone in its cell on a clean face, where a film that grows is crowded and rough. Energies are electronic, with no zero-point energy unless they say so. The slab is Al66Ti18, with its lowest 48 atoms held, in a cell of 1.40 nm² by 27.5 Å, with a dipole correction. Its k-mesh is 2×2 shifted for structures and 3×3 shifted for energies, which are extrapolated from a Gaussian smearing of 0.2 eV. Each energy had a search for lower electronic states. rev-vdW-DF2's also tested for a magnet, and the other methods have spin only where it found one. Wavenumbers are with the slab held still, so by the reduced mass the stretch of a bond to one of its atoms is too low, by up to about half where that atom is much the lighter. Reactants and products are each at their lowest found, and apart, from runs that aren't among those timed here. Atoms count as bonded within 1.22 times the sum of their covalent radii plus 0.1 Å, and hollows of different stacking aren't told apart.", "search": "The learned potential PET-MAD began 18 scans and 40 guesses with the bonds half made, and refined the lowest, which it also tried at 24 other places. Another learned potential climbed from 32 copies of the lowest tops. DFT tried 3 of the lowest paths, and a lower one may exist. Moves between sites and conformers are taken to be faster than the step. One calculator jumped between all these structures, which is the likely cause of any warning on its trajectory's energy.", "known_errors": ["Against 15 barriers of small molecules on Ru, Rh, Ir and NiAl, derived from measurements (three are those of functionals that match molecular beams, one of them RPBE), the mean absolute error was 0.41 eV (46% of the mean size) in rev-vdW-DF2, 0.50 (55%) in r²SCAN+rVV10, 0.35 (39%) in optB88-vdW and 0.16 (18%) in RPBE. On average rev-vdW-DF2 put the 7 from the gas 0.56 eV (77%) too low, the 5 splittings on the surface 0.29 eV (31%) too low and the 3 recombinations 0.28 eV (22%) too high. In rev-vdW-DF2, 29 differences between them of over 0.2 eV (0.87 on average) were 58% off, and 86% had the right sign. So rev-vdW-DF2 missed our pass mark (0.2 eV and 25%, with differences under 50% off and 85% right in sign). RPBE met it. Trends between faces are barely tested. No measured case had a halogen, a precursor or a large ligand, or was on Mo or a silicide.", "In all 26 whole reactions that were checked against tabulated enthalpies (of metal halides, carbonyls and RuO₄), all four methods put the way from the gaseous precursor to the film too far uphill, by a mean 1.6 to 1.9 eV a molecule (47% to 57% of the mean size). Their spread doesn't show this error, and how it's shared among the steps is unknown.", "A random 162 steps were searched again on PET-MAD alone, about three times as hard and from another seed. In rev-vdW-DF2 its top was over 0.1 eV lower (about 14% of a typical barrier) in 24, and that much higher in 11. Only 10 of the lower ones were converged saddles that lead to the products, and those were at most 0.5 eV lower.", "As a test of the program alone, VASP made r²SCAN+rVV10 single points on the same structures for 1099 steps of smaller fragments without spin. Its barriers differed from our DFT code's by a mean 0.004 eV (0.6% of their mean size), and by at most 0.03."], "outcome": "The top is a saddle that was converged on DFT's forces, with a negative curvature along its mode. DFT relaxations from its two sides gave the structures before and after it. Those could stop at 0.05 eV/Å, so either may be a shelf and no true minimum.", "top_above_the_reactants_eV": {"rev-vdW-DF2": 0.88, "r²SCAN+rVV10": 0.89, "optB88-vdW": 0.95, "RPBE": 1.14, "range": "0.26 eV, 27% of their mean size (0.07 eV without RPBE)"}, "reaction_energy_eV": {"rev-vdW-DF2": -0.1, "r²SCAN+rVV10": -0.12, "optB88-vdW": 0.0, "RPBE": 0.05, "range": "0.17 eV, of values near zero (0.12 eV without RPBE)", "signs": "differ, but only by RPBE's"}, "rates": {"about": "By transition-state theory, at kT/h over the highest in free energy of the top and the two sides, with no tunnelling, diffusion or count of equivalent paths. Where two fragments meet, a constant is per site, and is to be multiplied by both coverages. The adsorbate's atoms vibrate harmonically on a rigid slab, with imaginary modes and those under 50 cm⁻¹ raised to that, which understates the entropy of what is loosely bound.", "°C": [200, 300, 400], "forward": {"rev-vdW-DF2_zero_point_change_to_the_top_eV": 0.0, "rev-vdW-DF2_prefactor_over_the_top_at_300_°C_per_s": "3.5e+11", "log10_rate_constant_per_s": {"rev-vdW-DF2": [2.2, 3.8, 5.0], "r²SCAN+rVV10": [2.1, 3.7, 4.9], "optB88-vdW": [1.5, 3.3, 4.5], "RPBE": [-0.5, 1.6, 3.0], "range": [2.7, 2.2, 2.0], "range_without_RPBE": [0.7, 0.5, 0.5]}}, "backward": {"rev-vdW-DF2_zero_point_change_to_the_top_eV": 0.03, "rev-vdW-DF2_prefactor_over_the_top_at_300_°C_per_s": "3.1e+11", "log10_rate_constant_per_s": {"rev-vdW-DF2": [0.8, 2.6, 3.9], "r²SCAN+rVV10": [0.4, 2.3, 3.7], "optB88-vdW": [1.2, 3.0, 4.2], "RPBE": [-0.3, 1.7, 3.1], "range": [1.5, 1.3, 1.1], "range_without_RPBE": [0.8, 0.7, 0.5]}}}, "in_rev-vdW-DF2": {"apart": {"Al(CH3)2ClF*": "Cl to 1 Al; F to 1 Al", "Al(CH3)ClF*": "Al to 4 Al and 1 Ti; Cl to 1 Al; F to 1 Al", "CH3*": "C to 1 Al"}, "along_the_path": {"before": {"eV_against_the_top_on_the_structures_mesh": -0.59, "parting_Al1–C2_Å": 1.96, "bonded": "Cl to 1 Al; F to 1 Al"}, "top": {"eV_against_the_top_on_the_structures_mesh": 0.0, "parting_Al1–C2_Å": 2.3, "bonded": "Al to 1 Al; C to 1 Al; F to 1 Al"}, "after": {"eV_against_the_top_on_the_structures_mesh": -0.44, "parting_Al1–C2_Å": 4.25, "bonded": "Al to 3 Al and 1 Ti; C to 1 Al; Cl to 1 Al; F to 1 Al"}}, "at_the_top": {"bonds_to_the_slab_Å": {"Al1–Al(s)": [2.82], "C2–Al(s)": [2.15], "F11–Al(s)": [1.84]}, "own_bonds_Å": {"Al1–C2": 2.3, "Al1–C6": 1.96, "Al1–Cl10": 2.19, "Al1–F11": 1.87}, "bader_charge_e": -1.1, "bader_charges_e": {"Al1": 2.25, "C2": -0.92, "C6": -0.69, "Cl10": -0.82, "F11": -0.98}, "work_function_eV": {"clean": 4.3, "with_it": 4.53}, "largest_move_of_a_slab_atom_Å": 0.21, "wavenumbers_cm-1": "58i 40 56 76 80 112 127 171 183 211 232 259 329 368 386 432 568 635 652 672 711 1183 1189 1372 1393 1404 1410 2895 2933 2956 3000 3019 3022", "structure_Å": "Al1 0.00 0.00 2.38; C2 -0.26 2.29 2.30; H3 -1.31 2.36 2.64; H4 0.40 2.13 3.16; H5 0.04 3.29 1.94; C6 -1.39 -0.18 3.74; H7 -1.37 -1.19 4.18; H8 -2.39 -0.04 3.29; H9 -1.29 0.56 4.55; Cl10 2.16 0.11 2.75; F11 0.03 -1.79 1.84; Al(s) -0.10 1.81 0.21; Al(s) -0.07 -2.45 0.12"}}, "run_times": ["a search for a fragment's poses with the learned potential PET-MAD (95 atoms): 562 s on 16 vCPUs (AMD EPYC).", "a search for a step's saddles with the learned potential PET-MAD (95 atoms): 1,755 s on 16 vCPUs (AMD EPYC).", "rev-vdW-DF2 search for a saddle and its ends in our DFT code, with the learned potential PET-MAD choosing the steps, 2 runs (95 atoms): 1,142 to 1,993 s each on 16 vCPUs (Intel Xeon).", "rev-vdW-DF2 relaxation of a slab in our DFT code (84 atoms): 22 s on 16 vCPUs (AMD EPYC).", "rev-vdW-DF2 single point on a slab in our DFT code, with a search for lower electronic states, 3 runs (84 to 95 atoms): 15 to 220 s each on 16 vCPUs (AMD EPYC).", "r²SCAN+rVV10 single point on a slab in our DFT code, with a search for lower electronic states, 2 runs (84 to 95 atoms): 85 to 238 s each on 16 vCPUs (AMD EPYC, Intel Xeon).", "optB88-vdW single point on a slab in our DFT code, with a search for lower electronic states, 2 runs (84 to 95 atoms): 29 to 87 s each on 16 vCPUs (AMD EPYC, Intel Xeon).", "RPBE single point on a slab in our DFT code, with a search for lower electronic states, 2 runs (84 to 95 atoms): 21 to 33 s each on 16 vCPUs (AMD EPYC).", "searches for saddles and their ends with a learned potential, and not DFT (95 atoms): 27 s on one shared H100.", "rev-vdW-DF2 force constants of an adsorbate by finite differences in our DFT code, 2 runs (95 atoms): 413 to 1,034 s each on 16 vCPUs (AMD EPYC, Intel Xeon)."]}